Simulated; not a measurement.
{"material": "Cmcm YSi(111) on P4/nmm HfSiS(001)", "family": "joints between two conductors", "design": {"substrate": "HfSiS", "film": "YSi", "fit": 1}, "method": "One abrupt interface between two stoichiometric slabs in vacuum, at 0 K, with the film strained to the substrate. Indices are on the axes of each space group's standard setting. Each crystal was relaxed beforehand in r²SCAN+rVV10 in VASP. The learned potential PET-MAD ranked its faces and endings, and with D3 chose the arrangement, and but for magnetic metals and some other magnets set the film's thinning and inner displacements and each slab's far face, which DFT holds as they are. r²SCAN+rVV10 in our DFT code (PAW, 480 eV, dipole correction) relaxed up to 6 Å on each side of the interface, and the same atoms of each slab alone, for up to three pairs of endings. The values are those of the pair with the highest work of separation less the cost of its two cuts, which is the potential's less what the bare slabs gain in DFT.", "check_against_measurements": {"summary": "The works were compared with published values for 30 pairs. The 6 pairs of solid elements, whose values rest on estimated surface energies, were 0.27 J/m² off (root mean square), but the 24 of a metal on a carbide, nitride or boride, mostly measured as liquid drops and then raised by 28% (the median by which the solid metals' calculated surface energies exceed their liquids' measured surface tensions), were 1.3 J/m² too high on average, and their differences hardly beat predicting none (1.15 against 1.26 J/m²). The work functions of 41 faces, nearly all of elements, were 0.31 eV off, and 0.11 eV too low on average. Works between other compounds, and the distance, are unchecked. About a fifth of the library was added after this comparison: most of its magnets, ordered alloys and semimetals, every crystal of over 24 atoms, and those with Pr, Nd or a noble gas.", "properties": {"work of separation": {"bar": "missed, with an error in a change of 1.18 J/m², against a bar of 0.45 and 1.44 for predicting no change", "least_change_taken_as_resolved": "1.45 J/m²"}, "contact potential": {"bar": "missed, with an error in a change of 0.41 eV, against a bar of 0.30 and 0.82 for predicting no change", "least_change_taken_as_resolved": "0.45 eV"}}}, "warnings": ["Nothing tests how far the two crystals would react in time, or whether this interface could be grown. Other faces, endings or oxygen contents can give very different values."], "caution": "Some of these results are doubtful; see the notes after them.", "substrate": {"formula": "HfSiS", "space_group": "P4/nmm", "lattice_lengths_A": [3.515, 3.515, 7.999], "face": "(001)", "cells_in_the_ending": 1, "outer_planes_before_relaxing": "S, Hf at 0.9 Å", "on_the_relaxed_bare_face": "each element's outermost atom lies at a depth of 0.0 Å for S, 1.0 Å for Hf and 3.1 Å for Si", "bare_work_function_eV": 4.73}, "film": {"formula": "YSi", "space_group": "Cmcm", "lattice_lengths_A": [4.276, 10.526, 3.837], "face": "(111)", "cells_in_the_ending": 1, "outer_planes_before_relaxing": "YSi, YSi at 0.9 Å, YSi at 2.8 Å", "on_the_relaxed_bare_face": "each element's outermost atom lies at a depth of 0.0 Å for Si and 0.2 Å for Y", "note": "The lattice lengths are the unstrained crystal's, and the bare levels the strained film's.", "bare_work_function_eV": 3.67}, "fit": "3 cells of YSi(111) on 8 of HfSiS(001), with [11-2] along [100], in 98.8 Å² and 156 atoms; the film is strained by +3.1% and +1.9% in the plane and −0.6% along its normal", "values": {"work_of_separation_J_per_m2": 1.11, "shortest_distance_across_A": 2.61, "contact_potential_eV": -1.06}, "standard_errors": {}, "definitions": {"work_of_separation_J_per_m2": "The energy to part the interface into two relaxed slabs, with the film still strained.", "shortest_distance_across_A": "The shortest distance between an atom of the substrate and one of the film.", "contact_potential_eV": "The film's work function less the substrate's, on the bare faces that join."}, "search": ["the learned potential PET-MAD, with D3's dispersion, relaxed 32 placings, and has a work of separation of 1.11 J/m² for this one", "HfSiS ends, before relaxing and in one cell of its face, in S, Hf at 0.9 Å", "YSi ends, before relaxing and in one cell of its face, in YSi, YSi at 0.9 Å, YSi at 2.8 Å"], "other_endings": [], "bonding": "shortest distance across 2.61 Å (Y–S, the film's atom first); contacts within 1.17 times their covalent radii and 0.7 Å of both atoms' shortest: Y–S 9.1 per nm² at 2.61–3.27 Å, Si–Hf 2.0 per nm² at 3.15–3.30 Å", "structure": {"cell_A": [[-7.03, 0.0, 0.0], [-3.515, -14.059, 0.0], [0.0, 0.0, 43.2]], "symbols": "S Hf Si Si Hf S S Hf Si Si Hf S S Hf Si Si Hf S S Hf Si Si Hf S S Hf Si Si Hf S S Hf Si Si Hf S S Hf Si Si Hf S S Hf Si Si Hf S S Hf Si Si Hf S S Hf Si Si Hf S S Hf Si Si Hf S S Hf Si Si Hf S S Hf Si Si Hf S S Hf Si Si Hf S S Hf Si Si Hf S S Hf Si Si Hf S Si Y Y Si Si Y Y Si Si Y Y Si Si Y Y Si Si Y Y Si Si Y Y Si Si Y Y Si Si Y Y Si Si Y Y Si Si Y Y Si Si Y Y Si Si Y Y Si Si Y Y Si Si Y Y Si Si Y Y Si", "substrate_atoms": 96, "positions_from_the_learned_potential_A": [[-5.27, -10.54, 7.55], [-7.03, -8.79, 8.53], [-7.03, -10.54, 10.64], [-5.27, -8.79, 10.64], [-5.27, -10.54, 12.76], [-7.03, -8.79, 13.65], [-5.27, -10.54, 15.58], [-7.03, -8.79, 16.47], [-7.04, -10.55, 18.6], [-5.27, -8.79, 18.61], [-5.3, -10.58, 20.68], [-7.04, -8.83, 21.7], [-5.27, -7.03, 7.55], [-7.03, -5.27, 8.53], [-7.03, -7.03, 10.64], [-5.27, -5.27, 10.64], [-5.27, -7.03, 12.76], [-7.03, -5.27, 13.65], [-5.27, -7.03, 15.58], [-7.03, -5.27, 16.47], [-7.02, -7.03, 18.62], [-5.27, -5.27, 18.61], [-5.24, -7.04, 20.79], [-7.02, -5.25, 21.56], [-5.27, -3.51, 7.55], [-7.03, -1.76, 8.53], [-7.03, -3.51, 10.64], [-5.27, -1.76, 10.64], [-5.27, -3.51, 12.76], [-7.03, -1.76, 13.65], [-5.27, -3.51, 15.58], [-7.03, -1.76, 16.47], [-7.03, -3.51, 18.6], [-5.28, -1.75, 18.58], [-5.27, -3.48, 20.69], [-7.0, -1.65, 21.67], [-8.79, -10.54, 7.55], [-3.51, -8.79, 8.53], [-3.52, -10.54, 10.64], [-8.79, -8.79, 10.64], [-8.79, -10.54, 12.76], [-3.51, -8.79, 13.65], [-8.79, -10.54, 15.58], [-3.51, -8.79, 16.47], [-3.52, -10.55, 18.6], [-8.79, -8.8, 18.61], [-8.76, -10.59, 20.74], [-3.49, -8.87, 21.59], [-1.76, -7.03, 7.55], [-3.51, -5.27, 8.53], [-3.52, -7.03, 10.64], [-1.76, -5.27, 10.64], [-1.76, -7.03, 12.76], [-3.51, -5.27, 13.65], [-1.76, -7.03, 15.58], [-3.51, -5.27, 16.47], [-3.51, -7.03, 18.62], [-1.76, -5.26, 18.61], [-8.77, -7.04, 20.7], [-3.48, -5.19, 21.72], [-1.76, -3.51, 7.55], [-3.51, -1.76, 8.53], [-3.52, -3.51, 10.64], [-1.76, -1.76, 10.64], [-1.76, -3.51, 12.76], [-3.51, -1.76, 13.65], [-1.76, -3.51, 15.58], [-3.51, -1.76, 16.47], [-3.51, -3.51, 18.61], [-1.76, -1.75, 18.59], [-1.74, -3.47, 20.76], [-3.57, -1.73, 21.64], [-5.27, -14.06, 7.55], [-7.03, -12.3, 8.53], [-7.03, -14.06, 10.64], [-5.27, -12.3, 10.64], [-1.76, 0.0, 12.76], [-7.03, -12.3, 13.65], [-1.76, 0.0, 15.58], [-7.03, -12.3, 16.47], [-3.52, -0.0, 18.58], [-5.28, -12.31, 18.59], [-1.76, -0.0, 20.68], [-7.04, -12.41, 21.66], [-8.79, -14.06, 7.55], [-3.51, -12.3, 8.53], [-3.52, -14.06, 10.64], [-8.79, -12.3, 10.64], [-5.27, 0.0, 12.76], [-3.51, -12.3, 13.65], [-5.27, 0.0, 15.58], [-3.51, -12.3, 16.47], [-3.52, -14.05, 18.58], [-8.79, -12.3, 18.59], [-8.81, -14.04, 20.66], [-3.59, -12.3, 21.78], [-4.26, -8.91, 35.65], [-5.53, -6.13, 35.39], [-5.47, -11.69, 34.87], [-6.6, -8.88, 34.81], [-6.5, -7.2, 32.91], [-4.17, -9.1, 32.73], [-7.61, -10.07, 32.17], [-5.32, -12.0, 31.98], [-5.14, -10.27, 30.2], [-6.36, -7.51, 30.02], [-2.76, -8.47, 29.43], [-7.49, -10.4, 29.25], [-7.33, -8.67, 27.45], [-5.01, -10.6, 27.31], [-4.96, -6.88, 26.73], [-2.62, -8.79, 26.55], [-6.01, -11.73, 24.79], [-7.21, -8.99, 24.48], [-3.63, -9.95, 24.01], [-4.92, -7.15, 23.91], [-7.77, -4.23, 35.65], [-2.02, -1.45, 35.39], [-1.96, -7.0, 34.87], [-3.08, -4.2, 34.81], [-2.99, -2.51, 32.91], [-7.69, -4.42, 32.73], [-4.1, -5.38, 32.17], [-8.83, -7.31, 31.98], [-1.63, -5.59, 30.2], [-2.84, -2.82, 30.02], [-6.27, -3.78, 29.43], [-3.98, -5.71, 29.25], [-3.8, -3.99, 27.44], [-1.52, -5.92, 27.29], [-1.44, -2.18, 26.71], [-6.11, -4.07, 26.59], [-2.57, -7.14, 24.71], [-3.7, -4.32, 24.41], [-7.19, -5.24, 24.16], [-1.36, -2.58, 23.92], [-7.77, -13.6, 35.65], [-9.05, -10.82, 35.39], [-5.47, -2.31, 34.87], [-10.11, -13.57, 34.81], [-2.99, -11.88, 32.91], [-7.69, -13.79, 32.73], [-0.58, -0.7, 32.17], [-5.32, -2.63, 31.98], [-5.14, -0.9, 30.2], [-9.87, -12.2, 30.02], [-6.27, -13.16, 29.43], [-0.46, -1.02, 29.25], [-3.8, -13.36, 27.41], [-5.02, -1.23, 27.25], [-8.46, -11.58, 26.75], [-6.13, -13.46, 26.55], [-6.06, -2.52, 24.71], [-3.67, -13.7, 24.3], [-3.59, -0.37, 23.95], [-8.33, -11.71, 23.91]], "relaxed_positions_A": [[-5.27, -10.54, 7.55], [-7.03, -8.79, 8.53], [-7.03, -10.54, 10.64], [-5.27, -8.79, 10.64], [-5.27, -10.54, 12.76], [-7.03, -8.79, 13.65], [-5.27, -10.54, 15.58], [-7.03, -8.79, 16.47], [-7.03, -10.55, 18.62], [-5.27, -8.78, 18.63], [-5.3, -10.57, 20.71], [-7.03, -8.82, 21.73], [-5.27, -7.03, 7.55], [-7.03, -5.27, 8.53], [-7.03, -7.03, 10.64], [-5.27, -5.27, 10.64], [-5.27, -7.03, 12.76], [-7.03, -5.27, 13.65], [-5.27, -7.03, 15.58], [-7.03, -5.27, 16.47], [-7.02, -7.03, 18.64], [-5.26, -5.27, 18.64], [-5.24, -7.04, 20.82], [-7.02, -5.25, 21.59], [-5.27, -3.51, 7.55], [-7.03, -1.76, 8.53], [-7.03, -3.51, 10.64], [-5.27, -1.76, 10.64], [-5.27, -3.51, 12.76], [-7.03, -1.76, 13.65], [-5.27, -3.51, 15.58], [-7.03, -1.76, 16.47], [-7.03, -3.51, 18.62], [-5.27, -1.75, 18.61], [-5.26, -3.49, 20.72], [-7.01, -1.64, 21.73], [-8.79, -10.54, 7.55], [-3.51, -8.79, 8.53], [-3.52, -10.54, 10.64], [-8.79, -8.79, 10.64], [-8.79, -10.54, 12.76], [-3.51, -8.79, 13.65], [-8.79, -10.54, 15.58], [-3.51, -8.79, 16.47], [-3.51, -10.55, 18.62], [-8.78, -8.8, 18.63], [-8.76, -10.59, 20.76], [-3.48, -8.86, 21.63], [-1.76, -7.03, 7.55], [-3.51, -5.27, 8.53], [-3.52, -7.03, 10.64], [-1.76, -5.27, 10.64], [-1.76, -7.03, 12.76], [-3.51, -5.27, 13.65], [-1.76, -7.03, 15.58], [-3.51, -5.27, 16.47], [-3.51, -7.03, 18.64], [-1.75, -5.27, 18.64], [-8.77, -7.04, 20.73], [-3.48, -5.2, 21.75], [-1.76, -3.51, 7.55], [-3.51, -1.76, 8.53], [-3.52, -3.51, 10.64], [-1.76, -1.76, 10.64], [-1.76, -3.51, 12.76], [-3.51, -1.76, 13.65], [-1.76, -3.51, 15.58], [-3.51, -1.76, 16.47], [-3.51, -3.51, 18.63], [-1.76, -1.76, 18.62], [-1.74, -3.47, 20.78], [-3.56, -1.73, 21.68], [-5.27, -14.06, 7.55], [-7.03, -12.3, 8.53], [-7.03, -14.06, 10.64], [-5.27, -12.3, 10.64], [-1.76, 0.0, 12.76], [-7.03, -12.3, 13.65], [-1.76, 0.0, 15.58], [-7.03, -12.3, 16.47], [-3.52, -0.0, 18.6], [-5.27, -12.3, 18.61], [-1.77, 0.01, 20.71], [-7.03, -12.42, 21.68], [-8.79, -14.06, 7.55], [-3.51, -12.3, 8.53], [-3.52, -14.06, 10.64], [-8.79, -12.3, 10.64], [-5.27, 0.0, 12.76], [-3.51, -12.3, 13.65], [-5.27, 0.0, 15.58], [-3.51, -12.3, 16.47], [-3.52, -14.05, 18.6], [-8.79, -12.3, 18.61], [-8.81, -14.05, 20.69], [-3.59, -12.29, 21.82], [-4.25, -8.94, 35.7], [-5.53, -6.17, 35.44], [-5.47, -11.72, 34.92], [-6.59, -8.91, 34.86], [-6.5, -7.23, 32.96], [-4.17, -9.13, 32.78], [-7.6, -10.1, 32.22], [-5.31, -12.03, 32.03], [-5.13, -10.31, 30.25], [-6.35, -7.54, 30.07], [-2.75, -8.5, 29.48], [-7.49, -10.43, 29.3], [-7.34, -8.68, 27.5], [-5.03, -10.61, 27.36], [-4.99, -6.87, 26.76], [-2.64, -8.81, 26.59], [-6.03, -11.74, 24.82], [-7.24, -8.97, 24.5], [-3.63, -9.96, 24.06], [-4.91, -7.16, 23.95], [-7.76, -4.26, 35.7], [-2.01, -1.48, 35.44], [-1.95, -7.03, 34.92], [-3.08, -4.23, 34.86], [-2.98, -2.54, 32.96], [-7.68, -4.45, 32.78], [-4.09, -5.41, 32.22], [-8.82, -7.34, 32.03], [-1.62, -5.62, 30.25], [-2.84, -2.86, 30.07], [-6.27, -3.82, 29.48], [-3.97, -5.74, 29.3], [-3.81, -3.99, 27.48], [-1.54, -5.92, 27.35], [-1.45, -2.17, 26.73], [-6.12, -4.09, 26.62], [-2.59, -7.13, 24.78], [-3.72, -4.31, 24.43], [-7.2, -5.27, 24.2], [-1.36, -2.61, 23.94], [-7.76, -13.63, 35.7], [-9.04, -10.85, 35.44], [-5.47, -2.34, 34.92], [-10.11, -13.6, 34.86], [-2.98, -11.91, 32.96], [-7.68, -13.82, 32.78], [-0.57, -0.73, 32.22], [-5.31, -2.66, 32.03], [-5.13, -0.93, 30.25], [-9.87, -12.23, 30.07], [-6.27, -13.19, 29.48], [-0.46, -1.05, 29.3], [-3.8, -13.38, 27.45], [-5.03, -1.24, 27.3], [-8.49, -11.57, 26.78], [-6.16, -13.49, 26.59], [-6.06, -2.51, 24.76], [-3.69, -13.71, 24.32], [-3.61, -0.36, 23.99], [-8.32, -11.68, 23.95]], "largest_force_eV_per_A": 0.009}, "notes_on_the_results": {"warnings": ["HfSiS has few states at its Fermi level, which its faces, strain or doping can therefore move, and it's calculated without spin–orbit coupling."]}, "run_times": ["structure search with the learned potential PET-MAD and D3 (156 atoms): 180 s on 16 vCPUs (AMD EPYC).", "r²SCAN+rVV10 relaxation of a slab in our DFT code, 3 runs (60 to 156 atoms): 89 to 906 s each on 16 vCPUs (AMD EPYC, Intel Xeon).", "r²SCAN+rVV10 single point of a slab in our DFT code (156 atoms): 669 s on 60 vCPUs (Intel Xeon).", "r²SCAN+rVV10 single point of a slab in our DFT code, 2 runs (60 to 96 atoms): 170 to 247 s each on 16 vCPUs (Intel Xeon)."]}